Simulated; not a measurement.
{"formula": "La2Ir4AlSi3", "space_group": "P-4m2", "property": "optical response and colour of a metal", "method": {"name": "r²SCAN", "program": "dft", "known_error": "In our tests on 21 metals, its reflectance near 633 nm missed the measured one by 4 percentage points in the median, but by 19 to 28 in copper, TiN and AuAl₂, and in an earlier test by 38 in VN."}, "notes": ["The spectrum is that of independent particles, without local fields or spin–orbit coupling. The free electrons' damping isn't calculated, but taken as 0.1 eV. The transitions between bands are smeared by 0.1 eV, and their lifetimes, which would smooth peaks and dips, are left out.", "A reflectance is a flat surface's at normal incidence, and the colour is that of its mirror reflection in daylight. They and ε are means over polarisations. The film is free-standing and has that mean ε, and the sunlight is AM1.5G. The sphere is far smaller than the wavelength, and a value for a range is a mean over photon energy.", "r²SCAN misplaces the f levels of La, so the transitions from or to them are unreliable.", "The lowest plasmon is taken as the first energy at which ε₁ rises through zero with an ε₂ under 2, or under 5 if that zero is sharp. The strongest peak of energy loss can lie far higher. Over 8 eV ε₁ often grazes zero, so the plasmon can be many eV wide, and another zero could have counted. Its energy hasn't been tested against measurement."], "values": {"unscreened_plasma_energy_of_free_electrons_eV": 3.9, "least_unscreened_plasma_energy_over_polarisations_eV": 2.81, "polarisation_of_plasmon_and_onset": "across c", "lowest_plasmon_eV": 16.35, "interband_onset_eV": null, "reflectance_percent": {"450 nm": 44, "550 nm": 45, "633 nm": 50, "650 nm": 52}, "permittivity_at_633_nm": {"ε1": 0.53, "ε2": 14}, "interband_ε2": {"0.5 eV": 41, "0.75 eV": 36, "1 eV": 31, "1.25 eV": 21, "1.5 eV": 25, "2 eV": 14, "3 eV": 13, "5 eV": 7.9}, "colour_CIELAB": {"L*": 74, "a*": 1, "b*": 2, "C*": 2}, "sunlight_absorbed_by_an_opaque_piece_percent": 46, "daylight_through_a_10_nm_film_percent": 30, "width_of_hyperbolic_range_eV": 0.0, "absorption_of_a_small_sphere_in_water_um2_per_um3": {"400 to 700 nm": 16, "700 to 1350 nm": 5.9}, "mean_interband_ε2_from_800_to_2500_nm": 30}, "structure": {"cell": {"a": 4.183, "c": 10.182}, "sites": [["La", "2g", 0, 0.5, 0.2526], ["Ir", "1a", 0, 0, 0], ["Ir", "1b", 0.5, 0.5, 0], ["Ir", "2g", 0, 0.5, 0.6348], ["Al", "1c", 0.5, 0.5, 0.5], ["Si", "1d", 0, 0, 0.5], ["Si", "2g", 0, 0.5, 0.8756]], "relaxed_in": "r²SCAN", "starting_structure": "a calculated one from the Alexandria database"}, "ground_state": {"method": "r²SCAN", "program": "dft", "energy_above_hull_meV_per_atom": 16, "magnetic_order": "none"}, "notes_on_the_results": {"notes": ["The free electrons' plasma energy is 3.90 eV (4.3 across c and 2.8 along c). The plasmon is given for light polarised across c, where the crystal conducts best. That polarisation's ε₁ first rises through zero at 1.14 eV, but with an ε₂ of 15 that is too damped to count as a plasmon. The lowest zero that is sharp, or has little loss, is the plasmon at 16.35 eV.", "For light polarised across c, the ε₂ of the transitions between bands is already over 1 at 0.3 eV, the lowest energy that is looked at, so no onset is given. A clear window, in which it stays under 1 just above the plasmon, is looked for only where the plasmon lies under 5 eV.", "At 633 nm, by axis, ε is 3.9 + 16i across c and −6.2 + 11i along c. Depending on the polarisation, it reflects 46% across c and 58% along c, a contrast of 12 points.", "The absorption of a small sphere of it in water has no strong, clear peak between 0.5 and 5 eV, but rises to 43 μm² per μm³ by 5 eV. The sphere's plasmon needs ε₁ near −3.5 and a small ε₂.", "From 1.15 eV to 2.19 eV, ε₁ is negative for one polarisation and positive for another, and that is the widest of several such stretches. But to count as hyperbolic it has to be larger in size than ε₂ in both, and no such range is 0.05 eV wide. Within that stretch it comes nearest at 2.06 eV, where ε is 5.2 + 15i across c and −3.4 + 10i along c."]}, "run_times": {"this_property": ["r²SCAN single point with independent-particle optics (10 atoms, 384 k-points, 97 empty bands): 16 min on 4 vCPUs (AMD EPYC)."]}}